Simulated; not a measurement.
{"fragment": "AlCpCl", "formula": "AlC5H5Cl", "abbreviations": {"Cp": "cyclopentadienyl, C5H5"}, "face": "θ-CuAl₂(001)", "about": "Part of a network of reactions for the thermal atomic layer deposition of CuAl2 on itself. The slab was cut from the crystal at rev-vdW-DF2's lattice (a = 6.044, c = 4.870 Å), and is 7.1 Å thick, with its lowest 55% of atoms held and Al outermost. In rev-vdW-DF2 it had the lowest surface energy of 29 endings of 9 low-index faces that aren't polar, each in its smallest cell, at chemical potentials midway between those of the film's equilibria with its two neighbouring solids. In rev-vdW-DF2's tests of this slab with Cl, CO and an adatom, a finer k-mesh than the energies' moved an energy of adsorption by up to 0.07 eV (5.8%), a wider cell (where the site was the same) by 0.02 eV (1.8%), and more held layers by 0.10 eV (8.0%), where the percentages are of those energies' mean size. The film is taken to be this form of the crystal, though it may grow in another, or be amorphous.", "method": "Plane-wave PAW DFT. rev-vdW-DF2 made the structures and vibrations, from starts that learned potentials proposed, and r²SCAN+rVV10, optB88-vdW and RPBE are single points on those structures. optB88-vdW is close kin to rev-vdW-DF2, so their agreement shows little, and RPBE has no dispersion, so it binds large fragments too weakly. A star marks what is adsorbed. Each fragment is alone in its cell on a clean face, where a film that grows is crowded and rough. Energies are electronic, with no zero-point energy unless they say so. The slab is Al64Cu24, with its lowest 48 atoms held, in a cell of 1.46 nm² by 25 Å, with a dipole correction. Its k-mesh is 3×3 for structures and 3×3 for energies, which are extrapolated from a Gaussian smearing of 0.2 eV. Each energy had a search for lower electronic states. rev-vdW-DF2's also tested for a magnet, and the other methods have spin only where it found one. Free molecules and solids were relaxed in rev-vdW-DF2 too, in cells and meshes of their own, and each method has one cutoff for them and the slab. Atoms count as bonded within 1.22 times the sum of their covalent radii plus 0.1 Å, and hollows of different stacking aren't told apart. Wavenumbers are with the slab held still, so by the reduced mass the stretch of a bond to one of its atoms is too low, by up to about half where that atom is much the lighter.", "search": "The learned potential PET-MAD relaxed 112 starts, which were made by docking it at random sites. It then tried 96 changes to the lowest. Another learned potential relaxed 144 more starts. DFT relaxed 5 of the proposed structures.", "known_errors": ["Against 9 binding energies of H, O and small molecules on Ru, Rh and Ir, derived from measurements, the mean absolute error was 0.33 eV (29% of the mean size) in rev-vdW-DF2, 0.49 (43%) in r²SCAN+rVV10, 0.33 (29%) in optB88-vdW and 0.29 (25%) in RPBE. In rev-vdW-DF2, all of them were too strong. RPBE's error is mostly that of NH₃ and two alkanes, which it binds too weakly or not at all. In rev-vdW-DF2, 7 differences between them of over 0.2 eV (0.61 on average) were 25% off, and 100% had the right sign. So rev-vdW-DF2 missed our pass mark (0.2 eV and 25%, with differences under 50% off and 85% right in sign). Trends between faces are barely tested. No measured case had a halogen, a precursor or a large ligand, or was on Mo or a compound.", "In all 26 whole reactions that were checked against tabulated enthalpies (of metal halides, carbonyls and RuO₄), all four methods put the way from the gaseous precursor to the film too far uphill, by a mean 1.6 to 1.9 eV a molecule (47% to 57% of the mean size). Their spread doesn't show this error, and how it's shared among the steps is unknown.", "A random 75 early fragments were searched again, about three times as hard and from another seed. In rev-vdW-DF2 that found a state over 0.1 eV lower (3% of a mean formation energy) in 6 of them, by at most 0.8 eV. The larger ones among them had had about 50 to 65 starts on PET-MAD, where later ones have 112."], "first_starts_that_became_something_else_on_PET-MAD": {"Al(Cp)* + Cl*": 12, "AlCl* + (Cp)*": 1}, "formation_energy_eV": {"reaction": "Al(solid) + 5 CH4(g) + HCl(g) → AlCpCl* + 8 H2(g)", "rev-vdW-DF2": 3.65, "r²SCAN+rVV10": 4.36, "optB88-vdW": 3.42, "RPBE": 5.01, "range": "1.59 eV, 39% of their mean size (0.94 eV without RPBE)", "signs": "agree"}, "in_rev-vdW-DF2": {"bonded": "Al to 3 Al; Cl to 1 Al", "bonds_to_the_slab_Å": {"Al1–Al(s)": [2.61, 2.9, 3.13], "Cl12–Al(s)": [2.35]}, "own_bonds_Å": {"Al1–C2": 2.46, "Al1–C4": 2.33, "C2–C4": 1.42, "Al1–C6": 2.19, "C4–C6": 1.43, "Al1–C8": 2.23, "C6–C8": 1.43, "Al1–C10": 2.4, "C2–C10": 1.41, "C8–C10": 1.43, "Al1–Cl12": 2.49}, "bader_charge_e": -0.65, "bader_charges_e": {"Al1": 1.01, "C2": -0.14, "C4": -0.21, "C6": -0.27, "C8": -0.26, "C10": -0.16, "Cl12": -0.89}, "work_function_eV": {"clean": 4.06, "with_it": 3.87}, "largest_move_of_a_slab_atom_Å": 0.32, "poses_and_their_eV_above_it_on_the_structures_mesh": [["Al to 3 Al; Cl to 1 Al", 0.0], ["Al to 2 Al; C to 1 Al (×3)", 0.18], ["Al to 4 Al and 1 Cu; C to 1 Al (×3); Cl to 1 Al", 0.23], ["Al to 3 Al and 1 Cu; C to 1 Al (×3); Cl to 1 Al", 0.28]], "structure_Å": "Al1 0.00 0.00 2.38; C2 -1.98 -1.01 3.43; H3 -2.92 -1.19 2.91; C4 -0.87 -1.88 3.45; H5 -0.81 -2.86 2.99; C6 0.19 -1.24 4.18; H7 1.17 -1.66 4.38; C8 -0.29 0.04 4.59; H9 0.27 0.78 5.16; C10 -1.63 0.17 4.13; H11 -2.26 1.06 4.24; Cl12 2.39 0.69 2.53; Al(s) -0.88 1.26 0.27; Al(s) 0.30 -1.56 -0.04; Al(s) 2.23 0.34 0.21"}, "run_times": ["a search for a fragment's poses with the learned potential PET-MAD (100 atoms): 641 s on 16 vCPUs (AMD EPYC).", "relaxations with a learned potential, and not DFT (100 atoms): 22 s on one shared H100.", "rev-vdW-DF2 relaxation of a slab, 6 runs (88 to 100 atoms): 45 to 400 s each on 16 vCPUs (AMD EPYC, Intel Xeon).", "rev-vdW-DF2 single point on a slab, with a search for lower electronic states, 3 runs (88 to 100 atoms): 29 to 398 s each on 16 vCPUs (AMD EPYC).", "r²SCAN+rVV10 single point on a slab, with a search for lower electronic states, 2 runs (88 to 100 atoms): 112 to 227 s each on 16 vCPUs (AMD EPYC, Intel Xeon).", "optB88-vdW single point on a slab, with a search for lower electronic states, 2 runs (88 to 100 atoms): 32 to 48 s each on 16 vCPUs (AMD EPYC).", "RPBE single point on a slab, with a search for lower electronic states, 2 runs (88 to 100 atoms): 34 to 68 s each on 16 vCPUs (AMD EPYC, Intel Xeon).", "rev-vdW-DF2 force constants of an adsorbate by finite differences in the DFT code, 2 runs (100 atoms): 862 to 2,110 s each on 16 vCPUs (AMD EPYC, Intel Xeon)."]}